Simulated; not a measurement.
{"defect": "N in place of Si", "passivant": "H", "place": "7.6 Å into the Si from interface 1, Si(001) under nitrided SiO₂", "stack": "nitrided SiO₂ on Si(001)", "series": ["H beside N on the Si site of Si in a stack of nitrided SiO₂ on Si(001), by its depth at interface 1, Si(001) under nitrided SiO₂"], "model": "The clean cell has 262 atoms and is 12.2 × 12.2 Å in the plane. It repeats 18 Å of Si and 12 Å of amorphous SiO₂, with no vacuum. In the plane the Si has r²SCAN's lattice constant (a = 5.444 Å). The film is one small, fully bonded network of about 2.3 g/cm³, which stands in for the glass. It has six N atoms near interface 1 and three near interface 2, but its band edges and permittivity are taken as the pure oxide's. The channel's atoms with one, two and three bonds to O or N number 4, 4 and 2 at interface 1, and 4, 6 and 1 at interface 2. The cell is one of 48 networks that were annealed by switching bonds under a model of springs, with five H atoms on chosen sorts of site. The learned potential PET-MAD relaxed the lowest, and r²SCAN chose among eight for a low energy, a clean gap, a small field in the channel and a usual density. The cell was aged until 47 anneals and pushes with PET-MAD proposed nothing that r²SCAN put 0.01 eV lower. r²SCAN then relaxed its atoms and its period. A real interface has many local structures, and this is only one.", "method": "Plane-wave PAW DFT in our DFT code, with waves that fade out about a cutoff of 510 eV and end at 561, the one k-point (¼, ¼, ¼) and 0.01 eV of Gaussian smearing. The meta-GGA r²SCAN and the screened hybrid HSE06 each relaxed all the atoms, at a fixed lattice. The learned potential PET-MAD, which knows no charge, relaxed 46 starts of the bare defect and 78 with the passivant, and proposed their forms. Rough neutral single points, and then the relaxed states' orbitals, suggested which charges could be stable with the Fermi level between about -0.2 and 1.4 eV on HSE06's scale below. No charge past ±4 was tried, nor past ±2 in a cell that differs from the clean one only by an O atom or an added H. r²SCAN relaxed the likeliest forms, and any that were built by rule, with the charge +1, 0 or −1 when bare and +2, +1, 0, −1 or −2 with the passivant. In each charge that the bare defect or the passivated one held, it also relaxed any new form among the lowest two that another learned potential found from those forms and 32 or more distortions. For the bare and the passivated defect that search had two rounds, whose starts and forms are counted together, repeats included. The second had more and other distortions, and handed up to twice as many forms to r²SCAN. HSE06 relaxed the lowest of them, and further starts. Each charge's lowest state was then solved again with a free spin and a search for lower electronic states. A charge counts only if it stays at the defect, and its periodic images are removed by this study's own solution of Komsa and Pasquarello's model for layered dielectrics. The single points are only of the charges that HSE06 holds. So small a cell can't show a shallow level. A layer's band edges are calculated apart, in the same functional on a k-mesh, and lined up by the potential at its inner atoms. They are the bulk material's, and lack a thin layer's confinement, though a monolayer's are those of the lone sheet. A crystal's have r²SCAN's shift from spin–orbit coupling, which nothing else has, and a glass's lie in the tails of its bands. No energy has vibrations or temperature.", "known_errors": "Against 10 measured activation energies of H₂'s reaction with dangling bonds and of the H's loss, with zero-point terms, HSE06 was 0.35 eV off on average (16% of their size). That missed our marks, but beat predicting no change between like cases. The others' mean misses were: HISS 0.36 eV (17%), r²SCAN 0.39 eV (18%). At the Si and Ge of a channel, its barriers counted from H₂ in the gas were on average 0.33 eV too low (21%), and its energies to free an H atom 0.48 eV too high (18%). Some of the measured barriers count from H₂ dissolved in the oxide, which could move that first error by 0.1 eV (6%) either way. Those are all in Si, SiGe, SiC or SiO₂, and no other material's, passivant's or step's energy was checked. r²SCAN's anharmonic X–H stretches were on average 2.6% from 12 measured ones, some of them on free surfaces. That failed our check, as it did no better between like cases than predicting no change. Against 10 measured levels of dangling bonds at Si and SiC under SiO₂, HSE06 was 0.58 eV off on average (28% of the gap). That failed our check, as it did no better between like cases than predicting no change. On Si its +1/0 levels were on average 0.31 eV too low (28%), and its 0/−1 levels 0.13 eV too high (12%). On SiC those of a C adatom over a second-layer C, which may not be the measured centre, were 2.01 eV too high (62%). Against 46 measured levels of main-group defects in bulk crystals, placed in the middle of such stacks' channels, HSE06 gave a value for 43, and was 0.13 eV off on average (7% of the gap). That missed our marks, but beat predicting no change between like cases. Against 24 measured levels of transition metals placed likewise, HSE06 was 0.18 eV off on average (13% of the gap). That passed our check. Against 9 measured levels in insulators, which are less surely assigned, HSE06 gave a value for 7, and was 0.54 eV off on average (8% of the insulator's calculated gap), mostly too low. That missed our marks, but beat predicting no change between like cases. Against 36 measured valence offsets at insulators, HSE06 was 0.73 eV off on average (36% of their size), mostly too low. That missed our marks, but beat predicting no change between like cases. HSE06's isotropic hyperfine couplings were a median of 22% from 9 measured ones. That missed our marks, but beat predicting no change between like cases. A 4×4 k-mesh moved r²SCAN's formation energies of seven defects by up to 0.03 eV (about 1%) in a stack on Si that is 12 Å wide, and a Si vacancy's by 0.18 eV (about 5%) in one of 11 Å. The search for forms had one round unless the method says two, and it can miss a lower one, above all in a glass. After one round, a harder search put some charge over 0.1 eV lower in r²SCAN in 18 of 70 random defects, by 0.55 eV on average (19% of those formation energies) and up to 1.3. After two, a third round did so in 8 of 50 others, by 0.47 eV on average (23% of those formation energies) and up to 1.0. A state with fewer than two unpaired electrons had our DFT code's light search for lower electronic states, and its standard one lowered none of 180 such states. In 139 defects, VASP's r²SCAN levels on the same structures differed by 0.02 eV on average (0.8% of the first layer's HSE06 gap). In 73 cases drawn at random, a wider search from another seed found a passivated form over 0.1 eV lower in r²SCAN for 21, by up to 3.44 eV (74% of its binding energy). In 69 cases, VASP's r²SCAN binding energy on the same structures differed by 0.03 eV on average (0.5%).", "notes": ["In HSE06's charge 0 the passivant isn't bonded to N263, as it is in the rest. A level between the two sorts moves the passivant, which may have a barrier.", "The lone interstitial: In HSE06's charge +1 it brings the new bonds Si70–H263 and Si72–H263. In HSE06's charge −1 it brings the new bond Si72–H263.", "With the passivant: At a level outside the gap of Si, one of the two charges would in time give its carrier to those bands. It stays at the defect here, since this thin cell's gap is wider or its own atoms hold it."], "conventions": "Edges, levels and orbitals count from each functional's own valence edge of Si, where that layer comes nearest to the bare defect, though a lone interstitial inside that layer counts from the edge at its own place. A built-in field makes that edge vary with depth, which moves any energy that changes the charge. A binding energy is what it takes to remove the passivant, and a reaction energy is negative where passivation gives energy off. An energy at an edge or at mid-gap has the Fermi level there in Si, and each defect in its lowest held charge. Atoms keep their numbers in the clean stack, added ones follow those, and z runs across the layers. Each near atom is at its periodic image nearest the defect, so a bond may cross the cell's edge. An IAO charge is an atom's charge in our DFT code's intrinsic atomic orbitals.", "band_edges_eV": {"HSE06": {"Si": {"valence": 0.0, "conduction": 1.13}, "amorphous SiO₂": {"valence": -3.82, "conduction": 3.65}}, "HISS": {"Si": {"valence": 0.0, "conduction": 1.41}, "amorphous SiO₂": {"valence": -4.31, "conduction": 4.23}}, "TASK": {"Si": {"valence": 0.0, "conduction": 1.0}, "amorphous SiO₂": {"valence": -3.63, "conduction": 4.87}}, "r²SCAN": {"Si": {"valence": 0.0, "conduction": 0.76}, "amorphous SiO₂": {"valence": -3.23, "conduction": 3.13}}, "G₀W₀ from HSE06, in the bulk crystal, on HSE06's scale, with no like correction to the defect's levels": {"known_error": "G₀W₀'s edges aren't shown to be better than the hybrids'. It has no vertex terms or vibrations, its gap of Si is 1.41 eV, or 26% over the 1.12 measured at room temperature, and a start from r²SCAN made seven crystals' gaps 6 to 15% narrower.", "Si": {"valence": -0.55, "conduction": 0.86}}}, "binding_energy_eV": {"against a free H atom": {"with both in charge +1": {"HSE06": 2.22, "HISS": 2.35, "r²SCAN": 2.3}, "with both in charge 0": {"HSE06": 2.94, "HISS": 3.01, "r²SCAN": 2.95}, "at the valence edge": {"HSE06": 2.56, "HISS": 2.57, "r²SCAN": 2.86}, "at mid-gap": {"HSE06": 2.94, "HISS": 3.01, "r²SCAN": 2.95}, "at the conduction edge": {"HSE06": 2.71, "HISS": 2.83, "r²SCAN": 2.87}}, "against interstitial H, as found at one place 8.6 Å into the Si": {"at the valence edge, where HSE06 gives that the charge +1": {"HSE06": 1.16, "r²SCAN": 1.59}, "at mid-gap, where HSE06 gives that the charge +1": {"HSE06": 2.11, "r²SCAN": 2.06}, "at the conduction edge, where HSE06 gives that the charge −1": {"HSE06": 1.77, "r²SCAN": 1.98}}}, "reaction_energy_at_mid-gap_eV": {"exchanging atoms with H₂ molecules": {"HSE06": -0.68, "HISS": -0.75, "r²SCAN": -0.62}}, "effect on the gap of Si": {"bare, it has a deep level in the gap; with the passivant, it is neutral across the gap": ["HSE06", "HISS", "TASK", "r²SCAN"]}, "lowest_held_charges_as_the_Fermi_level_rises_through_that_gap": {"bare": {"HSE06": ["+1", "0", "−1"], "HISS": ["+1", "0", "−1"], "TASK": ["+1", "0", "−1"], "r²SCAN": ["+1", "0", "−1"]}, "passivated": {"HSE06": ["0"], "HISS": ["0"], "TASK": ["0"], "r²SCAN": ["0"]}}, "charge_transition_levels_eV": {"bare": {"+1/0": {"HSE06": 0.38, "HISS": 0.45, "TASK": 0.06, "r²SCAN": 0.09}, "0/−1": {"HSE06": 0.9, "HISS": 1.22, "TASK": 0.77, "r²SCAN": 0.67}}, "passivated": {"+1/0": {"HSE06": -0.34, "HISS": -0.22, "TASK": -0.81, "r²SCAN": -0.57}}}, "agreement_of_the_functionals": {"spread_of_the_binding_energy_at_mid-gap": "0.07 eV, or 2% of HSE06's binding energy", "all_give_the_reaction_with_the_elements_one_sign": true}, "bare_at_mid-gap_in_HSE06": [{"charge": "0", "net_spin_moment_mu_B": 1, "atoms": [{"atom": "N263", "bonds_angstrom": {"Si61": 1.827, "Si88": 1.828, "Si83": 1.835}, "bond_angles_degrees": [117.9, 118.1, 118.5], "iao_charge": -0.96}, {"atom": "Si70", "bonds_angstrom": {"Si79": 2.31, "Si53": 2.318, "Si59": 2.319}, "bond_angles_degrees": [111.9, 112.6, 112.7], "iao_charge": -0.03, "iao_charge_in_the_clean_stack": 0.0}], "new_bonds_angstrom": {"Si61–N263": 1.83, "Si83–N263": 1.84, "Si88–N263": 1.83}, "largest_move_of_a_host_atom_angstrom": {"within 5 Å": 0.41, "beyond": 0.16}, "hirshfeld_spins": {"Si70": 0.48}, "hyperfine_couplings_MHz": [{"atom": "Si70", "isotope": "Si-29", "isotropic": -253.9, "principal_values": [-382.2, -189.8, -189.6]}, {"atom": "Si69", "isotope": "Si-29", "isotropic": -29.9, "principal_values": [-38.2, -26.4, -25.2]}, {"atom": "N263", "isotope": "N-14", "isotropic": 28.4, "principal_values": [25.8, 25.8, 33.6]}, {"atom": "Si59", "isotope": "Si-29", "isotropic": 8.6, "principal_values": [5.7, 9.2, 10.8]}], "localised_orbitals": [{"eV": 1.16, "spin": "down", "filling": 0.0, "share_on_the_near_atoms": 0.5, "largest_shares": {"Si70": 0.28, "N263": 0.06}}], "included_correction_for_periodic_images_eV": 0.0}], "passivated_in_HSE06": [{"charge": "+1", "net_spin_moment_mu_B": 1, "atoms": [{"atom": "N263", "bonds_angstrom": {"H264": 1.047, "Si61": 1.962, "Si88": 1.965, "Si83": 1.978}, "bond_angles_degrees": [100.7, 100.8, 101.3, 116.2, 116.5, 116.8], "iao_charge": -0.78}, {"atom": "H264", "bonds_angstrom": {"N263": 1.047}, "iao_charge": 0.26}, {"atom": "Si70", "bonds_angstrom": {"Si79": 2.302, "Si53": 2.31, "Si59": 2.311}, "bond_angles_degrees": [115.0, 115.9, 115.9], "iao_charge": -0.08, "iao_charge_in_the_clean_stack": 0.0}], "new_bonds_angstrom": {"Si61–N263": 1.96, "Si83–N263": 1.98, "Si88–N263": 1.96, "N263–H264": 1.05}, "largest_move_of_a_host_atom_angstrom": {"within 5 Å": 0.38, "beyond": 0.14}, "hirshfeld_spins": {"Si70": 0.42, "H264": 0.06}, "hyperfine_couplings_MHz": [{"atom": "Si70", "isotope": "Si-29", "isotropic": -93.7, "principal_values": [-216.9, -32.2, -32.1]}, {"atom": "N263", "isotope": "N-14", "isotropic": 37.6, "principal_values": [34.6, 34.6, 43.6]}, {"atom": "H264", "isotope": "H-1", "isotropic": -21.1, "principal_values": [-41.0, -41.0, 18.6]}, {"atom": "Si59", "isotope": "Si-29", "isotropic": 10.3, "principal_values": [6.1, 11.4, 13.3]}], "localised_orbitals": [{"eV": 0.5, "spin": "down", "filling": 0.0, "share_on_the_near_atoms": 0.66, "largest_shares": {"Si70": 0.23, "H264": 0.13, "N263": 0.04}}], "included_correction_for_periodic_images_eV": 0.07}, {"charge": "0", "net_spin_moment_mu_B": 0, "atoms": [{"atom": "N263", "bonds_angstrom": {"Si61": 1.818, "Si88": 1.821, "Si83": 1.827}, "bond_angles_degrees": [119.4, 119.6, 119.8], "iao_charge": -0.97}, {"atom": "H264", "bonds_angstrom": {"Si70": 1.472}, "iao_charge": -0.07}], "new_bonds_angstrom": {"Si61–N263": 1.82, "Si70–H264": 1.47, "Si83–N263": 1.83, "Si88–N263": 1.82}, "largest_move_of_a_host_atom_angstrom": {"within 5 Å": 0.42, "beyond": 0.18}, "included_correction_for_periodic_images_eV": 0.0, "near_atoms_angstrom": {"N263": [0.27, -0.81, 0.54], "H264": [-0.27, 0.81, -0.54], "Si88": [-1.36, -0.88, 1.34], "Si83": [1.63, 0.1, 1.36], "Si61": [0.64, -1.9, -0.86], "Si70": [-0.65, 1.95, -1.4], "Si99": [-2.19, 0.99, 2.59], "Si93": [1.24, 2.09, 2.68], "Si73": [3.53, 0.96, 0.09], "Si52": [2.38, -1.33, -2.44], "Si60": [-1.11, -2.48, -2.45], "Si77": [-3.42, -1.34, 0.1], "Si53": [1.25, 2.39, -2.65], "Si59": [-2.43, 1.17, -2.67], "Si79": [-1.21, 3.63, 0.08], "Si92": [2.45, -1.51, 2.87], "Si100": [-1.13, -2.65, 2.88], "Si71": [1.3, -3.9, 0.19], "Si90": [-0.54, -4.5, 1.53]}}], "hydrogen's_vibrations_in_r²SCAN": {"charge": "0", "stretches_with_only_that_bond's_atoms_moving_per_cm": [{"bond": "Si70–H264", "length_angstrom": 1.472, "with_H": {"harmonic": 2265, "anharmonic_fundamental": 2170}, "with_D": {"harmonic": 1630, "anharmonic_fundamental": 1581}}], "harmonic_modes_of_its_H_with_all_other_atoms_held_per_cm": [570, 573, 2232], "their_zero_point_energy_eV": {"H": 0.209, "D": 0.148}}, "higher_forms_with_the_passivant": {"charge +1": {"r²SCAN": [{"eV_higher": 0.11, "net_spin_moment_mu_B": 1, "new_bonds_angstrom": {"Si70–N263": 1.98, "Si83–N263": 1.98, "Si88–N263": 1.98, "N263–H264": 1.05}}, {"eV_higher": 0.72, "net_spin_moment_mu_B": 1, "new_bonds_angstrom": {"Si61–N263": 2.01, "Si70–N263": 2.01, "Si83–N263": 1.99, "N263–H264": 1.03}}, {"eV_higher": 0.81, "net_spin_moment_mu_B": 1, "new_bonds_angstrom": {"Si61–N263": 1.85, "Si73–H264": 1.65, "Si83–N263": 1.78, "Si83–H264": 1.61, "Si88–N263": 1.84}, "broken_bonds_angstrom": {"Si73–Si83": 3.24}}, {"eV_higher": 1.21, "net_spin_moment_mu_B": 1, "new_bonds_angstrom": {"Si61–N263": 1.99, "Si70–N263": 2.0, "Si73–H264": 1.59, "Si83–N263": 1.93, "Si83–H264": 1.74, "Si88–N263": 2.07}, "broken_bonds_angstrom": {"Si73–Si83": 3.33}}]}, "charge 0": {"r²SCAN": [{"eV_higher": 0.14, "net_spin_moment_mu_B": 0, "new_bonds_angstrom": {"Si61–N263": 1.83, "Si70–N263": 1.84, "Si83–H264": 1.47, "Si88–N263": 1.82}}, {"eV_higher": 0.73, "net_spin_moment_mu_B": 0, "new_bonds_angstrom": {"Si70–N263": 1.95, "Si83–N263": 1.95, "Si88–N263": 1.95, "N263–H264": 1.12}}, {"eV_higher": 1.3, "net_spin_moment_mu_B": 0, "new_bonds_angstrom": {"Si61–N263": 1.98, "Si70–N263": 1.97, "Si83–N263": 1.96, "N263–H264": 1.04}}]}}, "run_times": ["r²SCAN relaxation in our DFT code, 33 runs (262 to 263 atoms): 54 to 622 s each on 16 vCPUs (AMD EPYC, AMD EPYC 9755, AMD EPYC 9R45, Intel Xeon, Intel Xeon 6975P-C, Intel Xeon Platinum 8259CL, Intel Xeon Platinum 8375C).", "search of the defect's forms with the learned potential PET-MAD, 6 runs (262 to 263 atoms): 243 to 654 s each on 16 vCPUs (AMD EPYC, Intel Xeon).", "r²SCAN single point with a search for lower states in our DFT code, 4 runs (262 to 263 atoms): 115 to 527 s each on 16 vCPUs (AMD EPYC, AMD EPYC 9755, Intel Xeon 6975P-C).", "r²SCAN rough single points on the proposed forms in our DFT code, 16 runs (262 to 263 atoms): 28 to 316 s each on 16 vCPUs (AMD EPYC, AMD EPYC 9755, Intel Xeon, Intel Xeon 6975P-C).", "r²SCAN relaxation in our DFT code, 53 runs (262 to 263 atoms): 11 to 36 s each on one H100.", "relaxations with a learned potential, and not DFT, 17 runs (262 to 263 atoms): 5 to 14 s each on one shared H100.", "r²SCAN single point with a search for lower states in our DFT code, 6 runs (262 to 263 atoms): 12 to 26 s each on one H100.", "HSE06 relaxation in our DFT code (262 atoms): 19 s on one H200.", "HSE06 single point with a search for lower states in our DFT code (262 atoms): 33 s on one H200.", "HSE06 relaxation in our DFT code, 8 runs (262 to 263 atoms): 15 to 29 s each on one H100.", "HSE06 single point with a search for lower states in our DFT code, 5 runs (262 to 263 atoms): 36 to 41 s each on one H100.", "HISS single point with a search for lower states in our DFT code, 5 runs (262 to 263 atoms): 50 to 68 s each on one H100.", "HISS single point with a search for lower states in our DFT code (262 atoms): 62 s on one H200.", "TASK single point with a search for lower states in our DFT code, 5 runs (262 to 263 atoms): 12 to 22 s each on one H100.", "TASK single point with a search for lower states in our DFT code (262 atoms): 135 s on 16 vCPUs (AMD EPYC).", "r²SCAN displacements of hydrogen in our DFT code (263 atoms): 674 s on 16 vCPUs (AMD EPYC 9755).", "HSE06 relaxation in our DFT code, 4 runs (263 atoms): 474 to 1,017 s each on 16 vCPUs (Intel Xeon, Intel Xeon 6975P-C).", "HSE06 single point with a search for lower states in our DFT code, 3 runs (263 atoms): 646 to 756 s each on 32 vCPUs (AMD EPYC, Intel Xeon)."]}